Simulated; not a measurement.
{"formula": "Rb2EuCdBi2", "space_group": "P-4m2", "property": "band gap", "method": {"name": "HSE06, without phonons or spin–orbit coupling", "program": "our DFT code", "known_error": "In our tests on three rock-salt chalcogenides of divalent europium, HSE06's gap was 1 to 1.5 eV narrower than the measured one, and we have no test on its other compounds."}, "notes": ["Whether the gap is direct is judged in the zone of the magnetic cell, which is twice as large as the crystal's primitive cell and folds its bands.", "With divalent europium this gap depends on the code: VASP's is usually about 0.3 eV narrower than our DFT code's.", "Spin–orbit coupling, which is left out, may narrow or close this gap.", "In our tests on 266 insulators with bismuth, it took 0.45 eV off the gap in the median, and up to 1.7.", "HSE06 with spin–orbit coupling isn't set up here for magnets.", "The remaining notes are on the crystal's structure and ground state.", "r²SCAN can make the volume of a compound of divalent Eu 5% too small.", "r²SCAN puts europium's filled 4f states too high, so the real gap may be much wider than r²SCAN's.", "r²SCAN+rVV10 can choose the wrong magnetic order, or give one to a crystal that really has none."], "structure": {"cell": {"a": 5.167, "c": 8.774}, "sites": [["Rb", "2g", 0, 0.5, 0.353], ["Eu", "1a", 0, 0, 0], ["Cd", "1b", 0.5, 0.5, 0], ["Bi", "2g", 0, 0.5, 0.7893]], "relaxed_in": "r²SCAN+rVV10", "starting_structure": "a calculated one from the Open Quantum Materials Database"}, "values": {"band_gap_eV": 0.72, "gap_type": "indirect, but nearly direct", "least_direct_gap_eV": 0.75, "band_gap_with_spin_orbit_eV": null}, "ground_state": {"method": "r²SCAN+rVV10", "program": "our DFT code", "energy_above_hull_meV_per_atom": 0, "band_gap_eV": 0.14, "band_gap_with_spin_orbit_eV": 0.0, "magnetic_order": "antiferromagnetic"}, "run_times": {"this_property": ["Our DFT code, HSE06 single point with band energies, 3 runs (12 atoms, 16 k-points, bands at 3 k-points, spin-polarised): 31 to 70 s each on 16 vCPUs, summing to 2.8 min.", "Our DFT code, PBEsol+U single point, 2 runs (12 atoms, 9 k-points, spin-polarised): 15 to 19 s each on 4 vCPUs (Intel Xeon).", "Our DFT code, PBEsol+U search for the lowest filling of the orbitals (12 atoms, 9 k-points, spin-polarised, light settings): 61 s on 4 vCPUs (Intel Xeon).", "Together these used 51 vCPU-minutes."]}}